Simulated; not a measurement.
{"formula": "Cs3Tl(SeO4)2", "space_group": "P-3m1", "property": "band gap", "method": {"name": "HSE06, without phonons or spin–orbit coupling, but for the values that name the coupling", "program": "dft", "known_error": "In our tests on 56 compounds of Tl, Pb or Bi, HSE06 without spin–orbit coupling missed the measured gap by 0.5 eV on average, and was usually too wide."}, "notes": ["The change that spin–orbit coupling makes to the gap is from HSE06 made self-consistent with it.", "In our tests on 16 gaps under 4 eV, HSE06 with the coupling was 0.2 eV narrower than measured on average, and it can be 1 eV narrower in an ionic crystal."], "values": {"band_gap_eV": 5.02, "gap_type": "indirect", "valence_top_at": "H", "conduction_bottom_at": "A", "least_direct_gap_eV": 5.56, "least_direct_gap_at": "A", "band_gap_with_spin_orbit_eV": 4.83, "least_direct_gap_with_spin_orbit_eV": 5.38}, "structure": {"cell": {"a": 6.445, "c": 8.31}, "sites": [["Cs", "1a", 0, 0, 0], ["Cs", "2d", "1/3", "2/3", 0.3255], ["Tl", "1b", 0, 0, 0.5], ["Se", "2d", "1/3", "2/3", 0.7784], ["O", "2d", "1/3", "2/3", 0.9749], ["O", "6i", 0.1943, 0.8057, 0.7073]], "relaxed_in": "r²SCAN", "starting_structure": "a calculated one from the Alexandria database"}, "ground_state": {"method": "r²SCAN", "program": "dft", "energy_above_hull_meV_per_atom": 10, "band_gap_eV": 4.11, "band_gap_with_spin_orbit_eV": 3.93, "magnetic_order": "none"}, "run_times": {"this_property": ["HSE06 single point with band energies (14 atoms, 18 k-points, bands at 2 k-points): 19 s on 16 vCPUs (Intel Xeon).", "HSE06 single point (14 atoms, 18 k-points): 15 s on 16 vCPUs (Intel Xeon).", "HSE06+SOC single point (14 atoms, 18 k-points): 46 s on 16 vCPUs (Intel Xeon).", "Together these used 21 vCPU-minutes."]}}